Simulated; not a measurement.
{"formula": "La3IrGa3Sn2", "space_group": "P-62m", "property": "Mössbauer parameters", "of": {"nucleus": "193Ir"}, "method": {"name": "r²SCAN", "program": "dft", "known_error": "These runs use's own PAW data, which differ from the ground state's."}, "notes": ["Spin–orbit coupling is left out, which can move the gradients at and beside Ir and Sn. In our tests it moved some heavy elements' by next to nothing, and Bi's in Bi₂Se₃ by over half."], "structure": {"cell": {"a": 7.574, "c": 4.494}, "sites": [["La", "3f", 0.387, 0, 0], ["Ir", "1a", 0, 0, 0], ["Ga", "3g", 0.7885, 0, 0.5], ["Sn", "2d", "1/3", "2/3", 0.5]], "relaxed_in": "r²SCAN", "starting_structure": "a guess, made by putting other elements into a known structure and scaling its cell"}, "values": {"sites": {"Ir": {"isomer_shift_mm_per_s": 0.48, "quadrupole_splitting_mm_per_s": 0.32, "Vzz_1e21_V_per_m2": 2.09, "asymmetry": 0, "Vzz_axis": "along c"}}}, "ground_state": {"method": "r²SCAN", "program": "dft", "energy_above_hull_meV_per_atom": 81, "magnetic_order": "none"}, "notes_on_the_results": {"notes": ["The parameters are for atoms at rest. Velocities are for the γ ray of 73 keV. The splitting has the sign of eQVzz, for the ground level's tabulated quadrupole moment Q of +751 mb (Stone, IAEA, INDC(NDS)-0833, 2021).", "By Löwdin's projections in the DFT code, Ir's d orbitals hold 7.96 electrons, and dxy + dx²−y² − (dxz + dyz)/2 − dz² is +0.20, with z along the axis of Vzz. These counts move charge from anions to cations, so they compare only between sites with like neighbours, and to about 0.03 electron. A positive imbalance makes Vzz more positive, but uneven p orbitals, which aren't counted, often outweigh it.", "The isomer shift is against Ir metal, from the density at the nucleus by a straight line that is fitted to the measured shifts of 7 sites. So few sites make the known error itself unsure, and five of them are complex ions, which we calculated in salts of our own choice."]}, "run_times": {"this_property": ["r²SCAN single point with electric field gradients (9 atoms, 2,178 k-points): 1.8 min on 4 vCPUs (Intel Xeon).", "r²SCAN single point with electric field gradients on a coarser k-mesh as a check (9 atoms, 1,134 k-points): 58 s on 4 vCPUs (Intel Xeon).", "r²SCAN single point (9 atoms, 539 k-points): 40 s on 4 vCPUs (AMD EPYC).", "Together these used 14 vCPU-minutes."]}}